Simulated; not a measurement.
{"formula": "LiCaYBr6", "space_group": "P-31c", "property": "point defect", "of": {"defect": "Li on Ca's site"}, "method": {"name": "HSE06 supercell at one k-point, with the atoms held where r²SCAN+rVV10 left them after a search in PBEsol, and corrected for its size", "program": "VASP 6.6.1, with our DFT code for the band gap and the permittivities, and pydefect 0.10.1 for the correction", "known_error": "This sort of defect wasn't checked systematically, but donors' levels deeper than 0.1 eV were 0.3 eV from measured ones on average, and anion vacancies' 0.5 eV; it binds localised holes less deeply than our study in r²SCAN, by up to 2 eV in the widest gaps."}, "notes": ["Charges from +3 to −1 were calculated, in a supercell of 54 atoms whose images lie 12.0 Å apart. There, at one mean-value k-point, away from Γ, VASP relaxed 22 defect structures with PBEsol, and then, with r²SCAN+rVV10, the best at each charge that the defect held. A relaxation stops, often at its first step in the second functional, once it is predicted to gain under 4 meV more in the first or 8 meV in the second, and that gain is counted. One that runs out of steps may have up to 50 meV left. The size correction (after Kumagai and Oba) uses a static permittivity of 8.3 to 8.7 by axis.", "This Li has no valence electron left to give once the defect's charge is −1, so at +1 the further holes are on the host's atoms. Only the nearest neighbours are listed, so longer bonds may be left out.", "The remaining notes are on the crystal's structure and ground state.", "The gap of a halide in r²SCAN+rVV10 is typically 25 to 35% too narrow, by our tests."], "caution": "Some of these results are doubtful; see the notes after them.", "structure": {"cell": {"a": 6.932, "c": 12.756}, "sites": [["Li", "2c", "1/3", "2/3", 0.25], ["Ca", "2b", 0, 0, 0], ["Y", "2d", "2/3", "1/3", 0.25], ["Br", "12i", 0.0074, 0.3499, 0.127]], "relaxed_in": "r²SCAN+rVV10", "starting_structure": "a calculated one from the Alexandria database"}, "values": {"host_band_gap_eV": 5.22, "stable_charges": null, "transition_levels": [{"charges": "+1/-1", "above_valence_band_eV": null, "below_conduction_band_eV": null}]}, "ground_state": {"method": "r²SCAN+rVV10", "program": "our DFT code", "energy_above_hull_meV_per_atom": 9, "magnetic_order": "none"}, "notes_on_the_results": {"notes": ["VASP then ran HSE06 on three of the defect's structures and on the perfect cell, with the atoms held. Those are the states that were stable in r²SCAN or might become so, and the hybrid hasn't tested any other charge. The valence-band top is the perfect cell's highest level, moved by r²SCAN's step from its k-point to the true top, and the gap of 5.2 eV is HSE06's by our DFT code.", "As the Fermi level rises through the gap, the defect's charge seems to go from +1 to −1. (+1/−1) isn't settled: at a charge of 0, the study in r²SCAN, with self-interaction taken out, traps its hole, and the hybrid binds it less than that study does, and by under 0.6 eV if at all, on a structure from that study. Whatever that state's energy, the charges +1 and −1 cross 0.60 eV above the valence-band top and 4.62 eV below the conduction-band bottom, so the acceptor level is at least that deep. The charge of +1 may not be stable at all, since the state at a charge of 0 may lie lower.", "Counting from the valence-band top, the study from r²SCAN+rVV10's energies, in the same gap, has (0/−1) at 1.14 eV. That study's energy at a charge of 0 isn't plain r²SCAN's, whose self-interaction tends to spread a carrier. The trapped hole's energy is taken from its orbital, as calculated in the same structure without that carrier.", "At a charge of −1, it has 6 Br at 2.79 to 2.93 Å, where Ca had 6 Br at 2.90 Å. At a charge of +1, it has 3 Br at 2.49 to 2.61 Å, where Ca had 6 Br at 2.90 Å (of which 3 Br are now 3.13 to 3.51 Å away), and lies 0.8 Å off the site, and one Br atom has moved 3.1 Å off its site, and two Br have formed a bond of 2.46 Å.", "With self-interaction taken out, the study in r²SCAN traps a hole 1.14 eV from the valence-band top, at a charge of 0. Methods can differ by half an eV or more on such a carrier, even on one structure.", "These further numbers aren't settled. A state at a charge of 0 isn't counted, since a carrier is bound less than in r²SCAN with its self-interaction taken out. If it is counted, then by HSE06's own states, at +1, 0 and −1, the metastable (0/−1) lies 0.49 eV above the valence-band top.", "No starting structure put a second hole into the first one's distortion, so a state with two may lie lower than any here, which would deepen its level or add one.", "HSE06 often makes so wide a gap too narrow, by a few tenths of an eV or, in the widest, by over 2 eV, so levels may lie further from one edge or both than is given, and one just inside the true gap may be missed."]}, "run_times": {"this_property": ["Our DFT code, r²SCAN single point, 2 runs (18 atoms): 13 s (32 k-points) and 17 s (75 k-points) on 4 vCPUs (Intel Xeon).", "Our DFT code, r²SCAN single point with band energies (18 atoms, 32 k-points, bands at 25 k-points): 7 s on 16 vCPUs (Intel Xeon).", "Our DFT code, r²SCAN single point with band energies, 2 runs (18 atoms): 18 s (48 k-points, bands at 4 k-points) and 19 s (32 k-points, bands at 9 k-points) on 4 vCPUs (Intel Xeon).", "Our DFT code, HSE06 single point (18 atoms, 12 k-points): 29 s on 16 vCPUs (Intel Xeon).", "Our DFT code, r²SCAN DFPT Γ-point phonons, permittivity and Born charges with their ground state (18 atoms, 32 k-points, further k-points of its own for the field's response): 39 s on 16 vCPUs (Intel Xeon).", "pydefect, finite-size charge corrections, 31 runs: 2 to 4 s each on 4 vCPUs, summing to 75 s.", "Its runs, timed or not, include those on the perfect crystal, and the semilocal search for the defect's structures."]}}